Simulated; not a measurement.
{"formula": "Ti4VIn3", "space_group": "P4/mmm", "property": "surface energy and work function", "of": {"face": "(2 0 1)", "terminations": ["Ti, with In at 0.21 Å, Ti at 0.42 Å, In at 0.63 Å, Ti at 0.85 Å and V at 1.00 Å beneath it as cut", "In, with Ti at 0.22 Å and V at 0.36 Å beneath it as cut"]}, "method": {"name": "r²SCAN on a slab", "program": "dft"}, "notes": ["The cut breaks 26.1 Ti–In (2.95 to 2.97 Å), 8.7 Ti–Ti (3.16 to 3.18 Å), 8.7 Ti–V (2.65 Å), 6.5 In–In (3.16 Å) and 2.2 V–V (3.16 Å) bonds per nm², for the two new faces together.", "The slab's two sides differ, so its energy and stress are their means, and any pair of numbers is in the order of the terminations.", "The slab is bare and stoichiometric. A learned potential (PET-OMat) chose its cut and starting positions, from which r²SCAN relaxed it, with its middle held.", "The remaining notes are on the crystal's structure and ground state.", "r²SCAN can give a metal moments that are too large, or that the real one lacks, and can choose the wrong order."], "caution": "Some of these results are doubtful; see the notes after them.", "structure": {"cell": {"a": 3.151, "c": 14.565}, "sites": [["Ti", "2g", 0, 0, 0.0979], ["Ti", "2g", 0, 0, 0.3648], ["V", "1c", 0.5, 0.5, 0], ["In", "1d", 0.5, 0.5, 0.5], ["In", "2h", 0.5, 0.5, 0.2317]], "relaxed_in": "r²SCAN", "starting_structure": "a calculated one from the Alexandria database", "slab": {"atoms": 64, "thickness_A": 12.6, "surface_cell": {"a": 3.14, "b": 29.3, "gamma": 90.0}}}, "values": {"mean_surface_energy_J_per_m2": null, "work_function_eV": null}, "ground_state": {"method": "r²SCAN", "program": "dft", "energy_above_hull_meV_per_atom": 35, "magnetic_order": "ferrimagnetic", "kind_of_order_is_decided_in_this_method": false}, "notes_on_the_results": {"notes": ["The slab, or the cell that it's set against, may not have kept the crystal's state of spins and orbitals. So its figures are unreliable, and none is given as a value.", "The remaining notes are on the crystal's structure and ground state.", "In its magnetic order, a distortion strains the crystal by up to 0.4%, which is averaged out in the structure that is given."], "on_the_method": {"known_error": "None applies, since it gives no value."}}, "run_times": {"this_property": ["The learned potential PET-OMat, first guess at the structure, which DFT may not use (32 atoms): 10 s on 4 vCPUs (AMD EPYC).", "The learned potential PET-OMat, screening and relaxations of candidate slabs, 3 runs (at most 96 atoms): from 49 s (1 face) to 2.5 min (3 faces) on 16 vCPUs, summing to 4.5 min.", "r²SCAN relaxation in a fixed cell, 5 runs (spin-polarised, cell with vacuum): from 3.4 min (32 atoms, 72 k-points, 4 steps) to 26 min (64 atoms, 24 k-points, 9 steps) on 16 vCPUs, summing to 79 min.", "r²SCAN single point, 8 runs (spin-polarised): from 2.4 min (32 atoms, 162 k-points, cell with vacuum) to 12 min (64 atoms, 36 k-points, cell with vacuum) on 16 vCPUs, summing to 50 min.", "Together these used 36 vCPU-hours.", "These runs were for 5 cuts of its faces together."]}}